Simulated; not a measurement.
{"series": "on hydroxylated monoclinic HfO₂(-111), with 2.3 terminal OH, 2.3 bridging OH and 2.3 H₂O per nm²: MCl₃ binds at O–H and loses Cl as HCl", "what_changes": "the central atom M", "about": "These values are gathered from the members' own records, and the series may have further members that aren't given here. A pair of members is compared in the methods that have both. The methods disagree on it if two put it in opposite orders, each by more than any stated margin, and it's otherwise too close to tell if one is within that margin. Signs are counted likewise. A percentage is null where the mean size is within the margin. Agreement between methods doesn't show that they're right.", "quantities": [{"quantity": "the barrier from the lowest earlier minimum on the surface to the saddle, in eV", "methods_and_checks": ["Plane-wave PAW DFT on slabs in VASP 6.6.1, with no zero-point terms. A learned potential proposed the structures, r²SCAN+rVV10 converged them, and any other method is a single point on those. This sort of step missed our check against measurements. Against 4 measured apparent activation energies, of silanes with silica's OH and of water with Al–CH₃, with zero-point terms added, r²SCAN+rVV10 was off by 0.27 eV on average (31% of their mean size), and too low in 2. On the same structures the error was 0.26 eV (30%) in HSE06-D3(BJ), 0.28 eV (33%) in rev-vdW-DF2, 0.48 eV (56%) in RPBE. Of 5 differences over 0.3 eV between those cases, r²SCAN+rVV10 had the right sign in 3, and was off by 0.45 eV (55%) on average. One reference was measured in supercritical CO₂, and one is our slope through two measured rates. No barrier of a metal precursor, or on a nitride, was checked. As a rough test of energies, one molecule's ligand exchanges in r²SCAN+rVV10 released this share of a whole cycle's measured heat, which includes the film's condensation: 72% for Al₂O₃. These checks, and any counts of repeated searches, are from calculations in our DFT code, another code. On our DFT code's structures for 81 cases, VASP's barriers and energies differed from that code's by a mean 0.016 eV in r²SCAN+rVV10 (1.4% of their mean size), by 0.009 eV or less in HSE06-D3(BJ) and RPBE (under 1%), and by 0.031 eV in rev-vdW-DF2 (3%). In the 38 quickest of 64 cases that were repeated whole, r²SCAN+rVV10's values differed by a median 0.013 eV (1%). But three of those searches ended with another path or site, and had values up to fourfold, or 1.5 eV, apart. RPBE has no dispersion term, so can put a state that dispersion binds, as it does a large adsorbed molecule, far too high. The methods' agreement is therefore also counted without it."], "members": [{"member": "Al (monomer)", "note": "Its own record lists a doubt.", "r²SCAN+rVV10": 0.72, "HSE06-D3(BJ)": 0.81, "rev-vdW-DF2": 0.65, "RPBE": 0.48}, {"member": "B", "note": "Its own record lists a doubt.", "r²SCAN+rVV10": 1.19, "HSE06-D3(BJ)": 1.24, "rev-vdW-DF2": 1.14, "RPBE": 0.86}], "agreement": {"margin": 0.03, "all methods but RPBE": {"on_each_member's_sign": {"agree": 2, "disagree": 0}, "on_each_pair's_order": {"agree": 1, "disagree": 0}}, "all methods": {"on_each_member's_sign": {"agree": 2, "disagree": 0}, "on_each_pair's_order": {"agree": 1, "disagree": 0}}, "HSE06-D3(BJ) against r²SCAN+rVV10": {"on_each_member's_sign": {"agree": 2, "disagree": 0}, "on_each_pair's_order": {"agree": 1, "disagree": 0}, "mean_difference": 0.07, "mean_absolute_difference_as_percent_of_the_mean_size": 7.3, "mean_absolute_difference_in_changes_between_members_as_percent_of_their_mean_size": 8.5}, "rev-vdW-DF2 against r²SCAN+rVV10": {"on_each_member's_sign": {"agree": 2, "disagree": 0}, "on_each_pair's_order": {"agree": 1, "disagree": 0}, "mean_difference": -0.06, "mean_absolute_difference_as_percent_of_the_mean_size": 6.3, "mean_absolute_difference_in_changes_between_members_as_percent_of_their_mean_size": 4.3}, "RPBE against r²SCAN+rVV10": {"on_each_member's_sign": {"agree": 2, "disagree": 0}, "on_each_pair's_order": {"agree": 1, "disagree": 0}, "mean_difference": -0.285, "mean_absolute_difference_as_percent_of_the_mean_size": 29.8, "mean_absolute_difference_in_changes_between_members_as_percent_of_their_mean_size": 19.1}}}, {"quantity": "the largest rise on the whole way from the reactants to the products, any desorption included, in eV", "methods_and_checks": ["Plane-wave PAW DFT on slabs in VASP 6.6.1, with no zero-point terms. A learned potential proposed the structures, r²SCAN+rVV10 converged them, and any other method is a single point on those. This sort of step missed our check against measurements. Against 4 measured apparent activation energies, of silanes with silica's OH and of water with Al–CH₃, with zero-point terms added, r²SCAN+rVV10 was off by 0.27 eV on average (31% of their mean size), and too low in 2. On the same structures the error was 0.26 eV (30%) in HSE06-D3(BJ), 0.28 eV (33%) in rev-vdW-DF2, 0.48 eV (56%) in RPBE. Of 5 differences over 0.3 eV between those cases, r²SCAN+rVV10 had the right sign in 3, and was off by 0.45 eV (55%) on average. One reference was measured in supercritical CO₂, and one is our slope through two measured rates. No barrier of a metal precursor, or on a nitride, was checked. As a rough test of energies, one molecule's ligand exchanges in r²SCAN+rVV10 released this share of a whole cycle's measured heat, which includes the film's condensation: 72% for Al₂O₃. These checks, and any counts of repeated searches, are from calculations in our DFT code, another code. On our DFT code's structures for 81 cases, VASP's barriers and energies differed from that code's by a mean 0.016 eV in r²SCAN+rVV10 (1.4% of their mean size), by 0.009 eV or less in HSE06-D3(BJ) and RPBE (under 1%), and by 0.031 eV in rev-vdW-DF2 (3%). In the 38 quickest of 64 cases that were repeated whole, r²SCAN+rVV10's values differed by a median 0.013 eV (1%). But three of those searches ended with another path or site, and had values up to fourfold, or 1.5 eV, apart. RPBE has no dispersion term, so can put a state that dispersion binds, as it does a large adsorbed molecule, far too high. The methods' agreement is therefore also counted without it."], "members": [{"member": "Al (monomer)", "note": "Its own record lists a doubt.", "r²SCAN+rVV10": 0.92, "HSE06-D3(BJ)": 0.99, "rev-vdW-DF2": 0.82, "RPBE": 0.48}, {"member": "B", "note": "Its own record lists a doubt.", "r²SCAN+rVV10": 1.19, "HSE06-D3(BJ)": 1.24, "rev-vdW-DF2": 1.14, "RPBE": 0.86}], "agreement": {"margin": 0.03, "all methods but RPBE": {"on_each_member's_sign": {"agree": 2, "disagree": 0}, "on_each_pair's_order": {"agree": 1, "disagree": 0}}, "all methods": {"on_each_member's_sign": {"agree": 2, "disagree": 0}, "on_each_pair's_order": {"agree": 1, "disagree": 0}}, "HSE06-D3(BJ) against r²SCAN+rVV10": {"on_each_member's_sign": {"agree": 2, "disagree": 0}, "on_each_pair's_order": {"agree": 1, "disagree": 0}, "mean_difference": 0.06, "mean_absolute_difference_as_percent_of_the_mean_size": 5.7, "mean_absolute_difference_in_changes_between_members_as_percent_of_their_mean_size": 7.4}, "rev-vdW-DF2 against r²SCAN+rVV10": {"on_each_member's_sign": {"agree": 2, "disagree": 0}, "on_each_pair's_order": {"agree": 1, "disagree": 0}, "mean_difference": -0.075, "mean_absolute_difference_as_percent_of_the_mean_size": 7.1, "mean_absolute_difference_in_changes_between_members_as_percent_of_their_mean_size": 18.5}, "RPBE against r²SCAN+rVV10": {"on_each_member's_sign": {"agree": 2, "disagree": 0}, "on_each_pair's_order": {"agree": 1, "disagree": 0}, "mean_difference": -0.385, "mean_absolute_difference_as_percent_of_the_mean_size": 36.5, "mean_absolute_difference_in_changes_between_members_as_percent_of_their_mean_size": 40.7}}}, {"quantity": "the saddle's energy from the gas, in eV", "methods_and_checks": ["Plane-wave PAW DFT on slabs in VASP 6.6.1, with no zero-point terms. A learned potential proposed the structures, r²SCAN+rVV10 converged them, and any other method is a single point on those. This sort of step missed our check against measurements. Against 4 measured apparent activation energies, of silanes with silica's OH and of water with Al–CH₃, with zero-point terms added, r²SCAN+rVV10 was off by 0.27 eV on average (31% of their mean size), and too low in 2. On the same structures the error was 0.26 eV (30%) in HSE06-D3(BJ), 0.28 eV (33%) in rev-vdW-DF2, 0.48 eV (56%) in RPBE. Of 5 differences over 0.3 eV between those cases, r²SCAN+rVV10 had the right sign in 3, and was off by 0.45 eV (55%) on average. One reference was measured in supercritical CO₂, and one is our slope through two measured rates. No barrier of a metal precursor, or on a nitride, was checked. As a rough test of energies, one molecule's ligand exchanges in r²SCAN+rVV10 released this share of a whole cycle's measured heat, which includes the film's condensation: 72% for Al₂O₃. These checks, and any counts of repeated searches, are from calculations in our DFT code, another code. On our DFT code's structures for 81 cases, VASP's barriers and energies differed from that code's by a mean 0.016 eV in r²SCAN+rVV10 (1.4% of their mean size), by 0.009 eV or less in HSE06-D3(BJ) and RPBE (under 1%), and by 0.031 eV in rev-vdW-DF2 (3%). In the 38 quickest of 64 cases that were repeated whole, r²SCAN+rVV10's values differed by a median 0.013 eV (1%). But three of those searches ended with another path or site, and had values up to fourfold, or 1.5 eV, apart. RPBE has no dispersion term, so can put a state that dispersion binds, as it does a large adsorbed molecule, far too high. The methods' agreement is therefore also counted without it."], "members": [{"member": "Al (monomer)", "note": "Its own record lists a doubt.", "r²SCAN+rVV10": -2.32, "HSE06-D3(BJ)": -2.38, "rev-vdW-DF2": -1.95, "RPBE": -0.48}, {"member": "B", "note": "Its own record lists a doubt.", "r²SCAN+rVV10": -1.02, "HSE06-D3(BJ)": -1.09, "rev-vdW-DF2": -0.83, "RPBE": 0.14}], "agreement": {"margin": 0.03, "all methods but RPBE": {"on_each_member's_sign": {"agree": 2, "disagree": 0}, "on_each_pair's_order": {"agree": 1, "disagree": 0}}, "all methods": {"on_each_member's_sign": {"agree": 1, "disagree": 1}, "on_each_pair's_order": {"agree": 1, "disagree": 0}}, "HSE06-D3(BJ) against r²SCAN+rVV10": {"on_each_member's_sign": {"agree": 2, "disagree": 0}, "on_each_pair's_order": {"agree": 1, "disagree": 0}, "mean_difference": -0.065, "mean_absolute_difference_as_percent_of_the_mean_size": 3.9, "mean_absolute_difference_in_changes_between_members_as_percent_of_their_mean_size": 0.8}, "rev-vdW-DF2 against r²SCAN+rVV10": {"on_each_member's_sign": {"agree": 2, "disagree": 0}, "on_each_pair's_order": {"agree": 1, "disagree": 0}, "mean_difference": 0.28, "mean_absolute_difference_as_percent_of_the_mean_size": 16.8, "mean_absolute_difference_in_changes_between_members_as_percent_of_their_mean_size": 13.8}, "RPBE against r²SCAN+rVV10": {"on_each_member's_sign": {"agree": 1, "disagree": 1}, "on_each_pair's_order": {"agree": 1, "disagree": 0}, "mean_difference": 1.5, "mean_absolute_difference_as_percent_of_the_mean_size": 89.8, "mean_absolute_difference_in_changes_between_members_as_percent_of_their_mean_size": 52.3}}}, {"quantity": "the adsorption energy, in eV", "methods_and_checks": ["Plane-wave PAW DFT on slabs in VASP 6.6.1, with no zero-point terms. A learned potential proposed the structures, r²SCAN+rVV10 converged them, and any other method is a single point on those. This sort of step missed our check against measurements. Against 4 measured apparent activation energies, of silanes with silica's OH and of water with Al–CH₃, with zero-point terms added, r²SCAN+rVV10 was off by 0.27 eV on average (31% of their mean size), and too low in 2. On the same structures the error was 0.26 eV (30%) in HSE06-D3(BJ), 0.28 eV (33%) in rev-vdW-DF2, 0.48 eV (56%) in RPBE. Of 5 differences over 0.3 eV between those cases, r²SCAN+rVV10 had the right sign in 3, and was off by 0.45 eV (55%) on average. One reference was measured in supercritical CO₂, and one is our slope through two measured rates. No barrier of a metal precursor, or on a nitride, was checked. As a rough test of energies, one molecule's ligand exchanges in r²SCAN+rVV10 released this share of a whole cycle's measured heat, which includes the film's condensation: 72% for Al₂O₃. These checks, and any counts of repeated searches, are from calculations in our DFT code, another code. On our DFT code's structures for 81 cases, VASP's barriers and energies differed from that code's by a mean 0.016 eV in r²SCAN+rVV10 (1.4% of their mean size), by 0.009 eV or less in HSE06-D3(BJ) and RPBE (under 1%), and by 0.031 eV in rev-vdW-DF2 (3%). In the 38 quickest of 64 cases that were repeated whole, r²SCAN+rVV10's values differed by a median 0.013 eV (1%). But three of those searches ended with another path or site, and had values up to fourfold, or 1.5 eV, apart. RPBE has no dispersion term, so can put a state that dispersion binds, as it does a large adsorbed molecule, far too high. The methods' agreement is therefore also counted without it."], "members": [{"member": "Al (monomer)", "note": "Its own record lists a doubt. In its adsorbed state a bond of the surface's own has already changed.", "r²SCAN+rVV10": -3.04, "HSE06-D3(BJ)": -3.19, "rev-vdW-DF2": -2.6, "RPBE": -0.96}, {"member": "B", "note": "Its own record lists a doubt. In its adsorbed state a bond of the surface's own has already changed.", "r²SCAN+rVV10": -2.21, "HSE06-D3(BJ)": -2.32, "rev-vdW-DF2": -1.97, "RPBE": -0.72}], "agreement": {"margin": 0.03, "all methods but RPBE": {"on_each_member's_sign": {"agree": 2, "disagree": 0}, "on_each_pair's_order": {"agree": 1, "disagree": 0}}, "all methods": {"on_each_member's_sign": {"agree": 2, "disagree": 0}, "on_each_pair's_order": {"agree": 1, "disagree": 0}}, "HSE06-D3(BJ) against r²SCAN+rVV10": {"on_each_member's_sign": {"agree": 2, "disagree": 0}, "on_each_pair's_order": {"agree": 1, "disagree": 0}, "mean_difference": -0.13, "mean_absolute_difference_as_percent_of_the_mean_size": 5.0, "mean_absolute_difference_in_changes_between_members_as_percent_of_their_mean_size": 4.8}, "rev-vdW-DF2 against r²SCAN+rVV10": {"on_each_member's_sign": {"agree": 2, "disagree": 0}, "on_each_pair's_order": {"agree": 1, "disagree": 0}, "mean_difference": 0.34, "mean_absolute_difference_as_percent_of_the_mean_size": 13.0, "mean_absolute_difference_in_changes_between_members_as_percent_of_their_mean_size": 24.1}, "RPBE against r²SCAN+rVV10": {"on_each_member's_sign": {"agree": 2, "disagree": 0}, "on_each_pair's_order": {"agree": 1, "disagree": 0}, "mean_difference": 1.79, "mean_absolute_difference_as_percent_of_the_mean_size": 68.0, "mean_absolute_difference_in_changes_between_members_as_percent_of_their_mean_size": 71.1}}}, {"quantity": "the reaction energy, in eV", "methods_and_checks": ["Plane-wave PAW DFT on slabs in VASP 6.6.1, with no zero-point terms. A learned potential proposed the structures, r²SCAN+rVV10 converged them, and any other method is a single point on those. This sort of step missed our check against measurements. Against 4 measured apparent activation energies, of silanes with silica's OH and of water with Al–CH₃, with zero-point terms added, r²SCAN+rVV10 was off by 0.27 eV on average (31% of their mean size), and too low in 2. On the same structures the error was 0.26 eV (30%) in HSE06-D3(BJ), 0.28 eV (33%) in rev-vdW-DF2, 0.48 eV (56%) in RPBE. Of 5 differences over 0.3 eV between those cases, r²SCAN+rVV10 had the right sign in 3, and was off by 0.45 eV (55%) on average. One reference was measured in supercritical CO₂, and one is our slope through two measured rates. No barrier of a metal precursor, or on a nitride, was checked. As a rough test of energies, one molecule's ligand exchanges in r²SCAN+rVV10 released this share of a whole cycle's measured heat, which includes the film's condensation: 72% for Al₂O₃. These checks, and any counts of repeated searches, are from calculations in our DFT code, another code. On our DFT code's structures for 81 cases, VASP's barriers and energies differed from that code's by a mean 0.016 eV in r²SCAN+rVV10 (1.4% of their mean size), by 0.009 eV or less in HSE06-D3(BJ) and RPBE (under 1%), and by 0.031 eV in rev-vdW-DF2 (3%). In the 38 quickest of 64 cases that were repeated whole, r²SCAN+rVV10's values differed by a median 0.013 eV (1%). But three of those searches ended with another path or site, and had values up to fourfold, or 1.5 eV, apart. RPBE has no dispersion term, so can put a state that dispersion binds, as it does a large adsorbed molecule, far too high. The methods' agreement is therefore also counted without it."], "members": [{"member": "Al (monomer)", "note": "Its own record lists a doubt.", "r²SCAN+rVV10": -2.11, "HSE06-D3(BJ)": -2.2, "rev-vdW-DF2": -1.78, "RPBE": -0.87}, {"member": "B", "note": "Its own record lists a doubt.", "r²SCAN+rVV10": -1.68, "HSE06-D3(BJ)": -1.84, "rev-vdW-DF2": -1.5, "RPBE": -0.58}], "agreement": {"margin": 0.03, "all methods but RPBE": {"on_each_member's_sign": {"agree": 2, "disagree": 0}, "on_each_pair's_order": {"agree": 1, "disagree": 0}}, "all methods": {"on_each_member's_sign": {"agree": 2, "disagree": 0}, "on_each_pair's_order": {"agree": 1, "disagree": 0}}, "HSE06-D3(BJ) against r²SCAN+rVV10": {"on_each_member's_sign": {"agree": 2, "disagree": 0}, "on_each_pair's_order": {"agree": 1, "disagree": 0}, "mean_difference": -0.125, "mean_absolute_difference_as_percent_of_the_mean_size": 6.6, "mean_absolute_difference_in_changes_between_members_as_percent_of_their_mean_size": 16.3}, "rev-vdW-DF2 against r²SCAN+rVV10": {"on_each_member's_sign": {"agree": 2, "disagree": 0}, "on_each_pair's_order": {"agree": 1, "disagree": 0}, "mean_difference": 0.255, "mean_absolute_difference_as_percent_of_the_mean_size": 13.5, "mean_absolute_difference_in_changes_between_members_as_percent_of_their_mean_size": 34.9}, "RPBE against r²SCAN+rVV10": {"on_each_member's_sign": {"agree": 2, "disagree": 0}, "on_each_pair's_order": {"agree": 1, "disagree": 0}, "mean_difference": 1.17, "mean_absolute_difference_as_percent_of_the_mean_size": 61.7, "mean_absolute_difference_in_changes_between_members_as_percent_of_their_mean_size": 32.6}}}]}